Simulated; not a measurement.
{"formula": "ZnInVCl6", "space_group": "C2", "property": "effective masses", "method": {"name": "r²SCAN+U+rVV10 without spin–orbit coupling or phonons, as the bare bands' conductivity masses, averaged over each edge's carriers at 300 K", "program": "The DFT code and BoltzTraP2 26.3.1", "known_error": "We have no test on magnets, whose masses depend strongly on the functional and the U."}, "notes": ["A carrier's mass is the harmonic mean over directions.", "The distance to the next band is the least at one k-point, among the states within 0.1 eV of the edge.", "A density-of-states mass is that of one band with both spins which would hold as many carriers.", "Spin–orbit coupling on its heavy atoms can change the masses markedly.", "The moments are held in their order, which a real crystal may have lost at 300 K. Another order, even of nearly the same energy, can halve or double a heavy mass.", "These masses can depend strongly on the U, and with the same U two codes differed by a quarter in one of our tests. Real carriers in such a crystal may hop as small polarons, which are left out.", "Coordinates of k are in the reciprocal axes of the conventional cell.", "The remaining notes are on the crystal's structure and ground state.", "In our tests on five chlorides and bromides, the gap in r²SCAN with a U was up to 1.5 eV too narrow.", "r²SCAN+U+rVV10 can choose the wrong magnetic order, or give one to a crystal that really has none.", "With a U, an order of the d orbitals can distort a crystal far more than it really does."], "caution": "Some of these results are doubtful; see the notes after them.", "values": {"electron_mass_mₑ": 2.1, "electron_masses_by_direction_mₑ": {"at 5° from [101]": 0.97, "at 9° from [10−1]": 5.5, "along b": 5.5}, "electron_density_of_states_mass_mₑ": 1.6, "effective_density_of_conduction_states_at_300_K_per_cm3": 5e+19, "conduction_bottom_at": "zone-boundary point k = (0, 1, 0.5)", "distance_to_the_next_conduction_band_of_its_spin_eV": 1.44, "distance_to_the_conduction_bottom_of_the_other_spin_eV": 1.32, "hole_mass_mₑ": 0.88, "hole_masses_by_direction_mₑ": {"at 6° from the normal to the ab plane": 0.5, "at 6° from a": 1.0, "along b": 2.2}, "hole_density_of_states_mass_mₑ": 0.8, "effective_density_of_valence_states_at_300_K_per_cm3": 1.8e+19, "valence_top_at": "zone-boundary point k = (0, 0, 0.5)", "distance_to_the_next_valence_band_of_its_spin_eV": 0.74, "distance_to_the_valence_top_of_the_other_spin_eV": 0.02}, "structure": {"cell": {"a": 6.328, "b": 10.845, "c": 6.776, "beta": 91.16}, "sites": [["Zn", "2a", 0, 0, 0], ["In", "2b", 0, 0.67, 0.5], ["V", "2a", 0, 0.3374, 0], ["Cl", "4c", 0.1238, 0.1712, 0.2066], ["Cl", "4c", 0.1829, 0.4791, 0.2065], ["Cl", "4c", 0.1914, 0.8514, 0.2028]], "relaxed_in": "r²SCAN+U+rVV10 (U = 1 eV on V)", "starting_structure": "a calculated one from the Alexandria database"}, "ground_state": {"method": "r²SCAN+U+rVV10", "program": "dft", "energy_above_hull_meV_per_atom": 106, "magnetic_order": "ferromagnetic", "kind_of_order_is_decided_in_this_method": false}, "notes_on_the_results": {"notes": ["The gap of these bands, 0.64 eV, is well under HSE06's, 1.57, but HSE06 can overstate the gaps of such compounds, so either may be the nearer.", "The remaining notes are on the crystal's structure and ground state.", "The crystal's relaxation began in space group P312 with 9 atoms in the primitive cell, and didn't keep that symmetry.", "The magnetic order is undecided, since the lowest states are too close to rank with confidence.", "The gap depends on the order: in r²SCAN+U+rVV10 and on the same k-points, another state, with opposed spins and no net moment, has a gap that is 0.10 eV wider."]}, "run_times": {"this_property": ["r²SCAN+U+rVV10 single point with band energies, 6 runs (9 atoms, 192 k-points, spin-polarised): from 25 s (bands at 72 k-points) to 1.7 min (bands at 287 k-points) on 16 vCPUs (Intel Xeon), summing to 5.8 min.", "BoltzTraP2, band interpolation and Boltzmann transport (9 atoms, 3 bands, 646 irreducible k-points): 38 s on 4 vCPUs (AMD EPYC).", "Together these used 95 vCPU-minutes."]}}